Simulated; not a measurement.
{"formula": "SrCoSbO5", "space_group": "C2/c", "property": "phonon spectrum", "method": {"name": "harmonic phonons by finite displacements in r²SCAN+U", "program": "Our DFT code for the forces and phonopy 4.13 for the interpolation, with our own scripts for the force constants and sums", "known_error": "In our tests of r²SCAN, 11 of 136 crystals with a measured structure had an imaginary mode, and in 7 crystals whose lowest mode was at 20i to 73i cm⁻¹, VASP's lay within 9 cm⁻¹ of it."}, "notes": ["The LO–TO splitting is from Born charges and ε∞ found by perturbation theory in our DFT code with PBEsol+U, on the crystal as relaxed in PBEsol+U, with a U of 3.32 eV on Co, so the longitudinal modes and the highest frequency are less sure than the rest.", "The zone's boundary is listed only where a wave doubles the cell.", "A negative frequency is an imaginary one.", "Wavevectors q are in the reciprocal axes of the conventional cell. After ≡ comes the shortest equivalent one.", "The values leave out spin–orbit coupling.", "The remaining notes are on the crystal's structure and ground state.", "In our tests on oxides, the gap in r²SCAN with a U missed measured ones by 0.5 eV on average, and was about as often too wide as too narrow.", "r²SCAN+U can choose the wrong magnetic order, or give one to a crystal that really has none."], "caution": "Some of these results are doubtful; see the notes after them.", "structure": {"cell": {"a": 6.695, "b": 9.399, "c": 7.34, "beta": 111.77}, "sites": [["Sr", "4e", 0, 0.334, 0.25], ["Co", "4e", 0, 0.6823, 0.25], ["Sb", "4a", 0, 0, 0], ["O", "4e", 0, 0.0721, 0.25], ["O", "8f", 0.0955, 0.1951, 0.5988], ["O", "8f", 0.1908, 0.4426, 0.9256]], "relaxed_in": "r²SCAN+U (U = 2.3 eV on Co)", "starting_structure": "a calculated one from the Alexandria database"}, "values": {"has_imaginary_modes": true, "most_imaginary_frequency_cm-1": -10, "most_imaginary_at": "q = (0, 1/2, 0)", "highest_frequency_cm-1": 811, "optical_frequencies_at_gamma_cm-1": [50, 59, 81, 116, 132, 142, 144, 166, 195, 197, 205, 211, 215, 216, 255, 255, 262, 268, 271, 292, 297, 300, 317, 360, 375, 379, 397, 403, 416, 420, 440, 447, 450, 471, 492, 512, 574, 581, 608, 627, 650, 734, 735, 762, 808], "frequencies_at_zone_boundary_cm-1": {"q = (1, 0, 0) ≡ (0, 1, 0)": [15, 50, 81, 96, 112, 123, 124, 138, 149, 154, 160, 184, 189, 201, 213, 215, 234, 241, 260, 261, 261, 263, 272, 305, 325, 328, 361, 363, 377, 395, 399, 400, 422, 456, 467, 481, 488, 518, 565, 587, 591, 624, 652, 710, 726, 743, 762, 800], "q = (1/2, 1/2, 0)": [35, 64, 72, 94, 104, 117, 122, 142, 150, 154, 160, 179, 180, 192, 198, 215, 217, 244, 257, 261, 269, 275, 303, 304, 305, 339, 346, 359, 375, 379, 418, 423, 439, 448, 458, 459, 482, 525, 544, 579, 600, 633, 641, 698, 734, 736, 763, 805], "q = (1/2, 1/2, 1/2)": [44, 64, 86, 93, 104, 115, 135, 136, 149, 150, 172, 178, 187, 199, 216, 218, 223, 234, 243, 258, 259, 271, 301, 317, 319, 334, 335, 349, 371, 381, 410, 423, 442, 443, 454, 469, 489, 510, 538, 592, 619, 626, 646, 667, 721, 724, 798, 804], "q = (0, 0, 1/2)": [52, 52, 73, 73, 98, 98, 124, 124, 158, 158, 174, 174, 204, 204, 209, 209, 224, 224, 245, 245, 281, 281, 296, 296, 352, 352, 358, 358, 392, 392, 410, 410, 420, 420, 443, 443, 488, 488, 542, 542, 607, 607, 670, 670, 733, 733, 810, 810], "q = (1, 0, 1/2) ≡ (0, 1, 1/2)": [61, 61, 107, 107, 113, 113, 135, 135, 155, 155, 169, 169, 178, 178, 206, 206, 245, 245, 262, 262, 269, 269, 303, 303, 326, 326, 356, 356, 386, 386, 403, 403, 423, 423, 467, 467, 503, 503, 601, 601, 628, 628, 644, 644, 717, 717, 800, 800]}, "dispersion_cm-1": {"(ζ, 0, 0)": {"ζ = 0": [0, 0, 0, 50, 63, 81, 123, 132, 142, 144, 172, 195, 202, 205, 211, 216, 221, 255, 255, 262, 271, 272, 293, 300, 317, 350, 360, 375, 383, 397, 403, 416, 440, 447, 450, 471, 487, 492, 512, 581, 608, 612, 627, 698, 734, 735, 763, 808], "ζ = 1/2*": [44, 54, 78, 81, 94, 124, 137, 139, 144, 154, 166, 180, 180, 196, 203, 215, 226, 238, 245, 261, 262, 285, 304, 305, 305, 340, 346, 364, 365, 382, 413, 430, 438, 440, 455, 463, 507, 508, 556, 581, 612, 619, 626, 712, 720, 736, 764, 805], "ζ = 1": [15, 50, 81, 96, 112, 123, 124, 138, 149, 154, 160, 184, 189, 201, 213, 215, 234, 241, 260, 261, 261, 263, 272, 305, 325, 328, 361, 363, 377, 395, 399, 400, 422, 456, 467, 481, 488, 518, 565, 587, 591, 624, 652, 710, 726, 743, 762, 800]}, "(0, ζ, 0)": {"ζ = 0": [0, 0, 0, 50, 59, 81, 116, 132, 142, 144, 166, 195, 197, 208, 211, 215, 216, 255, 258, 264, 268, 271, 292, 297, 317, 323, 360, 379, 395, 397, 403, 416, 420, 440, 447, 450, 492, 512, 521, 574, 581, 608, 650, 709, 735, 742, 763, 808], "ζ = 1/2": [-10, 43, 56, 74, 106, 114, 119, 136, 147, 150, 153, 176, 190, 193, 213, 227, 228, 244, 252, 259, 269, 279, 287, 310, 316, 322, 353, 371, 392, 393, 404, 406, 417, 455, 459, 461, 492, 520, 532, 571, 615, 618, 635, 718, 733, 745, 762, 804], "ζ = 1": [15, 50, 81, 96, 112, 123, 124, 138, 149, 154, 160, 184, 189, 201, 213, 215, 234, 241, 260, 261, 261, 263, 272, 305, 325, 328, 361, 363, 377, 395, 399, 400, 422, 456, 467, 481, 488, 518, 565, 587, 591, 624, 652, 710, 726, 743, 762, 800]}, "(0, 0, ζ)": {"ζ = 0": [0, 0, 0, 50, 72, 81, 116, 132, 142, 144, 167, 195, 197, 205, 211, 216, 219, 255, 255, 262, 271, 272, 292, 300, 317, 360, 368, 375, 384, 397, 403, 416, 426, 440, 447, 450, 471, 492, 512, 574, 581, 608, 627, 707, 734, 735, 798, 808], "ζ = 1/4*": [23, 42, 63, 67, 87, 99, 101, 125, 147, 158, 169, 187, 197, 204, 210, 214, 223, 244, 250, 251, 275, 278, 294, 298, 329, 358, 364, 370, 384, 400, 403, 414, 424, 428, 440, 451, 481, 491, 520, 562, 592, 615, 634, 701, 730, 735, 804, 810], "ζ = 1/2": [52, 52, 73, 73, 98, 98, 124, 124, 158, 158, 174, 174, 204, 204, 209, 209, 224, 224, 245, 245, 281, 281, 296, 296, 352, 352, 358, 358, 392, 392, 410, 410, 420, 420, 443, 443, 488, 488, 542, 542, 607, 607, 670, 670, 733, 733, 810, 810]}}, "density_of_states": {"bin_width_cm-1": 50, "percent_of_modes": [2, 7, 10, 10, 10, 9, 8, 8, 8, 6, 3, 3, 6, 2, 5, 2, 2], "percent_imaginary": "<0.1"}, "mean_frequency_cm-1": null, "zero_point_energy_meV_per_atom": null, "vibrational_entropy_J_per_K_mol_atoms": null, "isochoric_heat_capacity_J_per_K_mol_atoms": null}, "ground_state": {"method": "r²SCAN+U", "program": "our DFT code", "energy_above_hull_meV_per_atom": 57, "magnetic_order": "antiferromagnetic"}, "notes_on_the_results": {"notes": ["The force constants are from frozen waves at 6 distinct wavevectors, on a superlattice that is at least 11 Å across. One more wave was calculated, where the interpolation was imaginary.", "There are imaginary modes at 1 of the 7 wavevectors that were calculated. The lowest calculated mode is 10i cm⁻¹ at q = (0, 1/2, 0). It has 66% of its kinetic energy on Sr, 13% on O and 12% on Sb, and moves the atoms mostly along c. Sr moves furthest. So the crystal would probably distort at 0 K, unless zero-point motion prevents it. Heat can make such a structure stable, which harmonic phonons can't show.", "The optical frequencies at Γ are without the shift of the longitudinal modes, which takes none above the highest.", "The sums over the modes don't count as values, since they need every mode to be real. With every imaginary mode taken as a real one of the same size, the sums over the zone give a mean frequency of 350 cm⁻¹, a zero-point energy of 65.1 meV per atom, and at 298 K an entropy of 20.6 and a heat capacity of 19.2 J/(K·mol of atoms). The lowest gap in the spectrum runs from 743 to 761 cm⁻¹.", "The forces are those of its calculated antiferromagnetic order at 0 K.", "The dispersion's lines are in the reciprocal axes of the conventional cell, and run from Γ up to the wave that doubles the primitive cell. A point with * is interpolated, which is least sure for the lowest branches, and can make a real mode imaginary. At ζ = 0 the longitudinal modes have their shift for that direction. A mode with * that lies below the lowest calculated one may be the interpolation's own error. Here the interpolation may well make the lowest modes too soft."]}, "run_times": {"this_property": ["Our DFT code, r²SCAN+U single point, 137 runs (spin-polarised): from 22 s (32 atoms, 64 k-points) to 2.3 min (64 atoms, 30 k-points) on 16 vCPUs (AMD EPYC), summing to 2.7 h.", "Our DFT code, PBEsol+U single point, 2 runs (32 atoms, 24 k-points, spin-polarised): 23 to 26 s each on 4 vCPUs (AMD EPYC).", "Our DFT code, PBEsol+U single point (32 atoms, 90 k-points, spin-polarised): 25 s on 16 vCPUs (AMD EPYC).", "Our DFT code, PBEsol+U search for the lowest filling of the orbitals (32 atoms, 8 k-points, spin-polarised, light settings): 96 s on 4 vCPUs (AMD EPYC).", "Our DFT code, PBEsol+U relaxation (32 atoms, 24 k-points, spin-polarised, 5 steps): 15 s on 16 vCPUs (AMD EPYC).", "Our DFT code, PBEsol+U single point with band energies, 2 runs (32 atoms, 90 k-points, spin-polarised): 26 s (bands at 10 k-points) and 53 s (bands at 70 k-points) on 16 vCPUs (AMD EPYC).", "Our DFT code, PBEsol+U DFPT permittivity and Born charges with their ground state (32 atoms, 60 k-points, further k-points of its own for the field's response, spin-polarised): 3.2 min on 16 vCPUs (AMD EPYC).", "phonopy, phonon spectrum and thermal properties from given force constants (16 atoms): 6 s on 4 vCPUs (AMD EPYC).", "phonopy, phonon density of states from given force constants (16 atoms): 2 s on 4 vCPUs (AMD EPYC).", "phonopy, phonon dispersion from given force constants (16 atoms): 1 s on 4 vCPUs (AMD EPYC).", "Together these used 44 vCPU-hours."]}}